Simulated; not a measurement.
{"formula": "Sc5Co2Cu", "space_group": "I4/mcm", "property": "magnetic ordering temperature, exchange couplings and magnons", "method": {"name": "r²SCAN linear response, with a classical Monte Carlo", "program": "The DFT code and UppASD 6.0.2"}, "notes": ["The spins are turned slightly, with all the electrons free to relax, and the energy is mapped on E = −Σ J e·e over pairs of unit vectors, so a positive J favours parallel spins.", "The Curie–Weiss temperature is much rougher than an ordering temperature, and can have the wrong sign where couplings compete.", "A coupling's neighbours are the number of such pairs that an atom of its first site has, on average.", "An element's sites are numbered as they come in the structure.", "The remaining notes are on the crystal's structure and ground state.", "r²SCAN puts the magnetic metals Cr, Fe and Co too low in energy beside many of their compounds, so one that has been made can seem unstable, most of all where that element is among its competing phases."], "caution": "Some of these results are doubtful; see the notes after them.", "values": {"curie_temperature_K": 52, "mean_field_temperature_K": 67, "curie_weiss_temperature_K": 67, "model_keeps_the_order": true, "magnon_bandwidth_meV": 110, "mean_spins_by_hirshfeld_partitioning_μB": {"Co": 0.53}, "chief_couplings": [{"pair": "Co–Co", "distance_Å": 2.74, "neighbours": 1, "J_meV": 5.8}, {"pair": "Co–Co", "distance_Å": 3.89, "neighbours": 4, "J_meV": 0.06}, {"pair": "Co–Co", "distance_Å": 5.51, "neighbours": 2, "J_meV": 0.36}, {"pair": "Co–Co", "distance_Å": 6.13, "neighbours": 4, "J_meV": 1.35}, {"pair": "Co–Co", "distance_Å": 6.25, "neighbours": 2, "J_meV": -0.7}, {"pair": "Co–Co", "distance_Å": 7.29, "neighbours": 1, "J_meV": -1.33}, {"pair": "Co–Co", "distance_Å": 7.68, "neighbours": 4, "J_meV": 0.39}, {"pair": "Co–Co", "distance_Å": 7.68, "neighbours": 4, "J_meV": 0.24}, {"pair": "Co–Co", "distance_Å": 7.77, "neighbours": 4, "J_meV": 0.45}]}, "structure": {"cell": {"a": 7.094, "c": 11.634}, "sites": [["Sc", "4c", 0, 0, 0], ["Sc", "16l", 0.1587, 0.6587, 0.1399], ["Co", "8h", 0.3633, 0.8633, 0], ["Cu", "4a", 0, 0, 0.25]], "relaxed_in": "r²SCAN", "starting_structure": "a calculated one from the Alexandria database"}, "ground_state": {"method": "r²SCAN", "program": "dft", "energy_above_hull_meV_per_atom": 72, "magnetic_order": "ferromagnetic"}, "notes_on_the_results": {"notes": ["In this calculation it is a metal. The moments on Sc1 (0.17 μB) and Sc2 (0.13 μB) count as induced, and not as spins. Induced moments are by Hirshfeld's partitioning. The spins of Co are given the atoms' own moments, by Hirshfeld's partitioning, since the DFT code's figure for the moment that turns with each is much smaller, or of the other sign. The magnons depend on that choice, and are rough.", "All of one atom's couplings add up to: Co +17.4 meV. The model fades them out between 12 and 24 Å, and each sum is of the faded ones, though the chief couplings are given whole. Couplings that aren't listed change these sums markedly.", "In the model this order is stable against every small turn, so no spiral, canting or other order lies lower.", "Moments this small change their size as they turn, which the model leaves out, so the temperatures may be wrong by a factor of two or more.", "The magnons are from linear spin-wave theory without anisotropy, and the stiffness D of ħω = Dq² is 1110 meV Å², the geometric mean of three principal values that run from 700 to 2900. That is an exchange stiffness A of 1.2 pJ/m. The stiffness is for the crystal's own net moment, which is 0.38 times the sum of the model's spins. With the two so far apart, neither stiffness is given as a value. The higher magnons would be broadened by the electrons' spin flips. The model holds these small moments at a fixed size, so its magnons may be far off.", "The response is on a k-mesh of 343 points, with a smearing of 0.1 eV.", "A metal's distant couplings converge slowly. In our test on 142 metals of up to 16 atoms, by the force theorem, a k-mesh 1.5 times as fine, with the couplings faded out by 36 Å, changed the mean-field temperature by a median 1%. It changed those stiffnesses and magnon speeds that we would give as values by a median 3%, and one in ten by over 14%, and it reversed the order's stability against small turns in 9 of the metals.", "The remaining notes are on the crystal's structure and ground state.", "DFT often gives a metal weak moments that the real one lacks, so this one's may not be real."]}, "run_times": {"this_property": ["r²SCAN single point (16 atoms, 75 k-points, spin-polarised, light settings): 31 s on 4 vCPUs (Intel Xeon).", "r²SCAN single point with exchange couplings (16 atoms, 7×7×7 k-mesh, spin-polarised): 32 min on 16 vCPUs (Intel Xeon).", "UppASD, classical Heisenberg Monte Carlo temperature scan with the model's ground state and spin waves (4 spins and 1,566 couplings per cell, supercells of some thousands of spins): 7.5 min on 2 vCPUs (AMD EPYC).", "Together these used 8.8 vCPU-hours."]}}